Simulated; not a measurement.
{"formula": "Rb2Mn(SeO4)2·6H2O", "space_group": "P2_1/c", "property": "band gap", "method": {"name": "HSE06, without phonons or spin–orbit coupling", "program": "dft"}, "notes": ["The least direct gap is taken within one spin.", "Excitations within a partly filled d shell can absorb light far below this gap.", "Coordinates of k are in the reciprocal axes of the conventional cell.", "The remaining notes are on the crystal's structure and ground state.", "r²SCAN+U can choose the wrong magnetic order, or give one to a crystal that really has none."], "caution": "The crystal's structure or ground state is in some doubt; see the notes after the results.", "structure": {"cell": {"a": 6.385, "b": 12.716, "c": 9.4, "beta": 104.86}, "sites": [["Rb", "4e", 0.3433, 0.156, 0.6364], ["Mn", "2a", 0, 0, 0], ["H", "4e", 0.0077, 0.6884, 0.6516], ["H", "4e", 0.0746, 0.5999, 0.7716], ["H", "4e", 0.1001, 0.1266, 0.2489], ["H", "4e", 0.321, 0.0907, 0.2165], ["H", "4e", 0.3348, 0.6432, 0.5243], ["H", "4e", 0.345, 0.5618, 0.4012], ["Se", "4e", 0.2711, 0.6357, 0.0931], ["O", "4e", 0.0221, 0.1152, 0.8262], ["O", "4e", 0.0392, 0.678, 0.1202], ["O", "4e", 0.1713, 0.1125, 0.1702], ["O", "4e", 0.2294, 0.5666, 0.9409], ["O", "4e", 0.3016, 0.5698, 0.4936], ["O", "4e", 0.3992, 0.5602, 0.2312], ["O", "4e", 0.4296, 0.7368, 0.0854]], "relaxed_in": "r²SCAN+U (U = 1.7 eV on Mn)", "starting_structure": "a calculated one from the Materials Project"}, "values": {"band_gap_eV": 4.2, "gap_type": "indirect", "valence_top_at": "zone-boundary point k = (0.5, 0, 0)", "conduction_bottom_at": "Γ", "least_direct_gap_eV": 4.24, "least_direct_gap_at": "Γ", "sizes_of_the_largest_moments_within_atomic_spheres_μB": {"Mn": 4.28}}, "ground_state": {"method": "r²SCAN+U", "program": "dft", "energy_above_hull_meV_per_atom": 0, "band_gap_eV": 3.02, "magnetic_order": "ferromagnetic", "kind_of_order_is_decided_in_this_method": false}, "notes_on_the_results": {"notes": ["Both edges belong to the majority spin.", "The remaining notes are on the crystal's structure and ground state.", "The magnetic order is undecided, since the lowest states are too close to rank with confidence."], "on_the_method": {"known_error": "We have no test on such salts of divalent manganese, and in our tests on ten ionic halides without moments, to which it gave 4 to 6 eV, HSE06 was 1.1 to 2.6 eV narrower than the measured band gap."}}, "run_times": {"this_property": ["HSE06 single point with band energies (62 atoms, 8 k-points, bands at 4 k-points, spin-polarised): 55 s on 32 vCPUs (AMD EPYC)."]}}